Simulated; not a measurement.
{"formula": "Sc2CrCo5B2", "space_group": "P4/mbm", "property": "a calculation that gave no result", "of": {"calculation": "magnetocrystalline anisotropy", "settings": {"functional": "r2SCAN", "self-consistent": false}}, "method": {"name": "magnetocrystalline anisotropy, for the crystal as relaxed in r²SCAN", "program": "dft"}, "notes": ["The remaining notes are on the crystal's structure and ground state.", "r²SCAN puts the magnetic metals Cr, Fe and Co too low in energy beside many of their compounds, so one that has been made can seem unstable, most of all where that element is among its competing phases.", "r²SCAN can give a metal moments that are too large, or that the real one lacks, and can choose the wrong order."], "structure": {"cell": {"a": 8.716, "c": 2.937}, "sites": [["Sc", "4g", 0.1771, 0.6771, 0], ["Cr", "2a", 0, 0, 0], ["Co", "2c", 0, 0.5, 0.5], ["Co", "8j", 0.0675, 0.2226, 0.5], ["B", "4g", 0.3802, 0.8802, 0]], "relaxed_in": "r²SCAN", "starting_structure": "a guess, made by putting other elements into a known structure and scaling its cell"}, "ground_state": {"method": "r²SCAN", "program": "dft", "energy_above_hull_meV_per_atom": 31, "magnetic_order": "ferrimagnetic"}, "notes_on_the_results": {"notes": ["The anisotropy is not settled, since the spins' response to spin–orbit coupling comes out unstable. An unstable response may be the method's fault, or the calculated collinear order may be no minimum."]}, "run_times": {"this_calculation": ["r²SCAN single point with force-theorem magnetic anisotropy, stopped by an error, 3 runs (20 atoms, 162 k-points, spin-polarised): 94 s to 4.5 min each on 16 vCPUs (Intel Xeon), summing to 7.8 min."]}}